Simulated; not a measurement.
{"formula": "YAu4Sb", "space_group": "F-43m", "property": "plasma frequency and Fermi velocity", "method": {"name": "r²SCAN", "program": "The DFT code and BoltzTraP2 26.3.1", "known_error": "In our tests on 28 metals, its plasma frequencies missed the measured ones by 13% in the median and were mostly too high, most of all in the magnets Fe and FeSn, at 1.7 and 2.6 times the measured."}, "notes": ["BoltzTraP2 interpolated the bands from 969 irreducible k-points. The sums over the Fermi surface are at 300 K, without spin–orbit coupling. The plasma frequency is Drude's, unscreened. All electrons are taken to have one mean free path λ, which isn't calculated. Correlations that make electrons heavier are left out."], "caution": "Some of these results are doubtful; see the notes after them.", "values": {"plasma_frequency_eV": 1.25, "rms_fermi_velocity_1e5_m_per_s": 3.07, "resistivity_times_mean_free_path_1e-16_ohm_m2": 99.5}, "structure": {"cell": {"a": 7.93}, "sites": [["Y", "4a", 0, 0, 0], ["Au", "16e", 0.6251, 0.6251, 0.6251], ["Sb", "4c", 0.25, 0.25, 0.25]], "relaxed_in": "r²SCAN", "starting_structure": "a calculated one from the Alexandria database"}, "ground_state": {"method": "r²SCAN", "program": "dft", "energy_above_hull_meV_per_atom": 121, "magnetic_order": "none"}, "notes_on_the_results": {"notes": ["On their own k-mesh, these sums have 0.13 states per eV and atom at the Fermi level.", "In this method it has few carriers, whose number rests on a slight overlap of the bands, so these figures are only rough.", "The remaining notes are on the crystal's structure and ground state.", "Spin–orbit coupling takes the ground state's density of states at the Fermi level from 0.14 to 0.18 per eV per atom."]}, "run_times": {"this_property": ["r²SCAN single point with band energies, 3 runs (6 atoms, 7×7×7 k-mesh): from 14 s (bands at 35 k-points) to 29 s (bands at 165 k-points) on 4 vCPUs (Intel Xeon), summing to 62 s.", "r²SCAN single point with band energies, 6 runs (6 atoms, 7×7×7 k-mesh): from 9 s (bands at 320 k-points) to 21 s (bands at 364 k-points) on 16 vCPUs, summing to 84 s.", "BoltzTraP2, band interpolation and Boltzmann transport, 5 runs (6 atoms, 3 bands): from 4 s (35 irreducible k-points) to 21 s (969 irreducible k-points) on 4 vCPUs (AMD EPYC), summing to 42 s.", "Together these used 29 vCPU-minutes."]}}